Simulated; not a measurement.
{"formula": "AgCo(SeO3)2", "space_group": "Pna2_1", "property": "spin–orbit splittings at the band edges", "method": {"name": "r²SCAN with spin–orbit coupling", "program": "dft", "known_error": "In our tests on 11 semiconductors with no atom heavier than tellurium, r²SCAN's split-off energies were typically 5% under the measured ones (in Carrier and Wei, arXiv:cond-mat/0403409), while its gaps are usually too narrow, and its spin splittings have had only one test against measurement (Sakano et al., arXiv:1205.3005)."}, "notes": ["The bands, and so the gap, were made self-consistent with spin–orbit coupling, with no atom moved.", "The remaining notes are on the crystal's structure and ground state.", "r²SCAN+U puts Cu's and Ag's filled d levels too high, so such a compound's gap is typically 0.8 to 1.5 eV too narrow, and can close."], "values": {"r²SCAN_gap_without_the_coupling_eV": 1.32, "r²SCAN_gap_with_the_coupling_eV": 1.31, "valence_top_at": "Γ", "conduction_bottom_at": "Γ", "valence_spin_splitting_meV": 0, "valence_spin_splitting_coefficient_α_eV_Å": "under 0.05", "conduction_spin_splitting_meV": 0, "conduction_spin_splitting_coefficient_α_eV_Å": "under 0.05"}, "structure": {"cell": {"a": 13.573, "b": 5.105, "c": 7.454}, "sites": [["Ag", "4a", 0.1201, 0.1116, 0], ["Co", "4a", 0.1262, 0.7902, 0.4891], ["Se", "4a", 0.0335, 0.3062, 0.6794], ["Se", "4a", 0.2158, 0.2707, 0.3016], ["O", "4a", 0.0141, 0.5889, 0.5608], ["O", "4a", 0.0409, 0.091, 0.5005], ["O", "4a", 0.0865, 0.7553, 0.2393], ["O", "4a", 0.1652, 0.8341, 0.7367], ["O", "4a", 0.2103, 0.4889, 0.4798], ["O", "4a", 0.2376, 0.9888, 0.4166]], "relaxed_in": "r²SCAN+U (U = 2.3 eV on Co)", "starting_structure": "a guess, made by putting other elements into another crystal's structure, and relaxing or resizing it with learned potentials"}, "ground_state": {"method": "r²SCAN+U", "program": "dft", "energy_above_hull_meV_per_atom": 12, "magnetic_order": "none"}, "notes_on_the_results": {"notes": ["Without the coupling, neither edge is a threefold level that lies clear of the other bands, so no split-off energy is given.", "Spins at the valence edge: the band's two branches lie within 1 meV of each other. Near Γ they have no splitting that is linear in k, or one with a coefficient under 0.05 eV Å. The fit gives about 0.014, which is too small to be resolved here.", "Spins at the conduction edge: the band's two branches lie within 1 meV of each other. Near Γ they have no splitting that is linear in k, or one with a coefficient under 0.05 eV Å. The fit gives about 0.005, which is too small to be resolved here."]}, "run_times": {"this_property": ["r²SCAN single point (40 atoms, 24 k-points): 61 s on 4 vCPUs (Intel Xeon).", "r²SCAN single point (40 atoms, 80 k-points): 40 s on 16 vCPUs (Intel Xeon).", "r²SCAN single point with band energies (40 atoms, 24 k-points, bands at 42 k-points): 43 s on 16 vCPUs (Intel Xeon).", "r²SCAN single point with band energies (40 atoms, 24 k-points, bands at 4 k-points): 59 s on 4 vCPUs (Intel Xeon).", "r²SCAN+SOC single point with band energies (40 atoms, 24 k-points, with a search for the band edges over many further k-points): 8.4 min on 16 vCPUs (Intel Xeon).", "Together these used 2.7 vCPU-hours."]}}